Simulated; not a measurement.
{"formula": "YSc2MgGa4", "space_group": "R-3m", "property": "optical response and colour of a metal", "method": {"name": "r²SCAN", "program": "dft", "known_error": "In our tests on 21 metals, its reflectance near 633 nm missed the measured one by 4 percentage points in the median, but by 19 to 28 in copper, TiN and AuAl₂, and in an earlier test by 38 in VN."}, "notes": ["The spectrum is that of independent particles, without local fields or spin–orbit coupling. The free electrons' damping isn't calculated, but taken as 0.1 eV. The transitions between bands are smeared by 0.1 eV, and their lifetimes, which would smooth peaks and dips, are left out.", "A reflectance is a flat surface's at normal incidence, and the colour is that of its mirror reflection in daylight. They and ε are means over polarisations. The film is free-standing and has that mean ε, and the sunlight is AM1.5G. The sphere is far smaller than the wavelength, and a value for a range is a mean over photon energy.", "The lowest plasmon is taken as the first energy at which ε₁ rises through zero with an ε₂ under 2, or under 5 if that zero is sharp. The strongest peak of energy loss can lie far higher. Over 8 eV ε₁ often grazes zero, so the plasmon can be many eV wide, and another zero could have counted. Its energy hasn't been tested against measurement."], "values": {"unscreened_plasma_energy_of_free_electrons_eV": 4.5, "least_unscreened_plasma_energy_over_polarisations_eV": 4.36, "polarisation_of_plasmon_and_onset": "none, as they are those of the mean ε", "lowest_plasmon_eV": 13.88, "interband_onset_eV": null, "reflectance_percent": {"450 nm": 58, "550 nm": 59, "633 nm": 60, "650 nm": 60}, "permittivity_at_633_nm": {"ε1": -3.4, "ε2": 25}, "interband_ε2": {"0.5 eV": 60, "0.75 eV": 42, "1 eV": 32, "1.25 eV": 33, "1.5 eV": 25, "2 eV": 24, "3 eV": 15, "5 eV": 8.2}, "plasmonic_quality_−ε1/ε2_at_633_nm": 0.14, "colour_CIELAB": {"L*": 81, "a*": 1, "b*": 1, "C*": 1}, "sunlight_absorbed_by_an_opaque_piece_percent": 38, "daylight_through_a_10_nm_film_percent": 19, "width_of_hyperbolic_range_eV": 0.0, "absorption_of_a_small_sphere_in_water_um2_per_um3": {"400 to 700 nm": 14, "700 to 1350 nm": 4.7}, "mean_interband_ε2_from_800_to_2500_nm": 37}, "structure": {"cell": {"a": 4.756, "c": 24.196}, "sites": [["Y", "3a", 0, 0, 0], ["Sc", "6c", 0, 0, 0.2434], ["Mg", "3b", 0, 0, 0.5], ["Ga", "6c", 0, 0, 0.1255], ["Ga", "6c", 0, 0, 0.3786]], "relaxed_in": "r²SCAN", "starting_structure": "a calculated one from the Alexandria database"}, "ground_state": {"method": "r²SCAN", "program": "dft", "energy_above_hull_meV_per_atom": 138, "magnetic_order": "none"}, "notes_on_the_results": {"notes": ["The free electrons' plasma energy is 4.50 eV (4.4 across c and 4.8 along c). The mean ε₁ first rises through zero at 1.66 eV, but with an ε₂ of 25 that is too damped to count as a plasmon. The lowest zero that is sharp, or has little loss, is the plasmon at 13.88 eV.", "The mean ε₂ of the transitions between bands is already over 1 at 0.3 eV, the lowest energy that is looked at, so no onset is given. A clear window, in which it stays under 1 just above the plasmon, is looked for only where the plasmon lies under 5 eV.", "At 633 nm, depending on the polarisation, it reflects 59% across c and 63% along c, a contrast of 4 points.", "The absorption of a small sphere of it in water has no strong, clear peak between 0.5 and 5 eV, but rises to 62 μm² per μm³ by 5 eV. The sphere's plasmon needs ε₁ near −3.5 and a small ε₂.", "From 1.51 eV to 1.86 eV, ε₁ is negative for one polarisation and positive for another, and that is the widest of several such stretches. But to count as hyperbolic it has to be larger in size than ε₂ in both, and no such range is 0.05 eV wide. Within that stretch it comes nearest at 1.68 eV, where ε is 3.5 + 27i across c and −6.5 + 22i along c."]}, "run_times": {"this_property": ["r²SCAN single point with independent-particle optics (8 atoms, 400 k-points, 110 bands, k·p interpolation between the k-points): 2.5 min on 4 vCPUs (Intel Xeon)."]}}